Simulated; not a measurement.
{"film": "amorphous In–Ga–Zn oxide (In:Ga:Zn = 1:1:4)", "defect": "an oxygen vacancy", "method": "Plane-wave PAW DFT in VASP 6.6.1, with the potentials In_d, Ga_d_GW, Zn, O and H, at 450 eV, in a periodic amorphous cell of about 72 metal atoms, made self-consistent at the one k-point (¼, ¼, ¼). Each run begins with a rough one in PBEsol, which in a charged cell gives a BRMIX warning, as it starts from neutral atoms. Every run is a single point at a structure that r²SCAN relaxed in our DFT code, in a cell that a learned potential had quenched. A defect's structure is a minimum from a search about one site. It needn't be the lowest there, nor its charge the stable one. The cell has one defect for about 100 O, and a uniform background cancels any charge. Its O are matched to the perfect film's by the least movement, which also names any vacant site, and a distance from the defect is from the nearest of that site and its H. r²SCAN and LAK are meta-GGAs, and HSE06 is a screened hybrid. A quadrupole coupling, as NMR sees it, is C_Q = eQV_zz/h, where V_zz is the largest principal value in size of the electric field gradient at the nucleus, with the atoms at rest and no spin. η is that tensor's asymmetry, from 0 to 1, and near 1 the sign of C_Q means little. Q is 2.85783 for ²H, −25.58 for ¹⁷O, 772 for ¹¹⁵In, 107 for ⁷¹Ga and 122 for ⁶⁷Zn, in mb (Pyykkö, Mol. Phys. 116, 1328, 2018), the last good to 8%. The cores are frozen, so their polarisation is left out. The atoms described are any H, any hydroxyl's O, the nearest metal to any H on metal and, where electrons are trapped, the nearby metal or pair of metals whose spheres gain most s electrons in r²SCAN. Beside an H, those must also match the metals that hold the electrons in our DFT code. If that leaves no O or no metal, the most changed one is added, which is that within 4 Å whose 1s level the defect moves most, up or down. In, Ga and Zn count as bonded to O within 2.65, 2.35 and 2.5 Å, and to H within 2.45, 2.2 and 2.25, and H to O within 1.3. Sites with no such form, which can be most of them, give no value. Two sites that lead to one form count once, and a quantity is over those that have it in all its methods.", "film's_making": "The film is modelled by 6 cubic, periodic and stoichiometric cells of 156 atoms, with no surface and no hydrogen of their own. A learned potential cooled each from a melt, at 10 K/ps from 1,900 to 700 K, at no pressure. 2 more of this film's cells were dropped for beginning to crystallise. r²SCAN relaxed the cells to zero pressure, though a cube keeps a shear stress of about 1 GPa, and aged them: it put a vacancy (neutral, and +2) or a proton at each O, or a hydride beside each metal atom, relaxed, undid that and relaxed again, and kept any form that was over 0.04 eV lower with no O–O or metal–metal bond. A wider search can still find lower ones. A sputtered or ALD film isn't made so, and its structure may differ.", "known_errors": "Against PySCF's r²SCAN with all electrons in 11 small molecules, the gradients at In, Ga and Zn were on average 10 to 12% too small with the usual potentials, and 2 to 4% with semicore ones, which free the next s and p shells. With either they were about 4% too small at O, and 3% too large at H. In four cells of amorphous InGaZnO₄, semicore potentials raised In's by 10%, Ga's by 9% and Zn's by 4%. No value here is corrected for that. In five defects' cells with the usual potentials, a cutoff of 600 eV or four k-points moved an element's in r²SCAN by under 1% on average. No larger cell was tried, and no second code has repeated a film.", "lab_check": "Against seven measured couplings of Zn, Ga and O in crystalline oxides and hydroxides, r²SCAN's median miss was 20%, which misses our bar of 15%, LAK's 20% and HSE06's 18%. r²SCAN's were 20 to 26% too small at three Ga, 43% at the one Zn, and up to 17% too large at three O. With semicore potentials, which we tried afterwards, its median miss was 18%. We found none at In or H, or in a film.", "summary_of": "Quadrupole couplings", "density_g/cm³": 5.7, "cells": 6, "the size of ¹¹⁵In's C_Q at a metal with a share of the trapped electrons at charge 0, in MHz": {"values": 8, "how_many_of_those_are_of_a_form_that": {"is shallow in r²SCAN, and may ionise in a larger cell": 3}, "mean": {"r²SCAN": 216, "LAK": 223, "HSE06": 231}, "standard_deviation": {"r²SCAN": 88, "LAK": 87, "HSE06": 89}, "least": {"r²SCAN": 104, "LAK": 111, "HSE06": 115}, "most": {"r²SCAN": 367, "LAK": 378, "HSE06": 385}}, "the size of ¹¹⁵In's C_Q at the most changed metal within 4 Å at charge +2, in MHz": {"values": 6, "how_many_of_those_are_of_a_form_that": {"leaves a lasting rearrangement of the film": 2}, "mean": {"r²SCAN": 273, "LAK": 269, "HSE06": 288}, "standard_deviation": {"r²SCAN": 62, "LAK": 61, "HSE06": 65}, "least": {"r²SCAN": 187, "LAK": 185, "HSE06": 197}, "most": {"r²SCAN": 330, "LAK": 328, "HSE06": 350}}, "the size of ¹⁷O's C_Q at the most changed O within 4 Å at charge +2, in MHz": {"values": 24, "how_many_of_those_are_of_a_form_that": {"leaves a lasting rearrangement of the film": 6, "lies over another that a wider search found at its site": 2}, "mean": {"r²SCAN": 3.1, "LAK": 2.94, "HSE06": 3.21}, "standard_deviation": {"r²SCAN": 1.45, "LAK": 1.34, "HSE06": 1.52}, "least": {"r²SCAN": 0.97, "LAK": 0.94, "HSE06": 1.02}, "most": {"r²SCAN": 5.76, "LAK": 5.48, "HSE06": 5.96}, "mean_by_the_atom's_neighbours,_or_for_a_hydroxyl's_H_by_its_O's": {"GaZn3 (4 values)": {"r²SCAN": 2.69, "LAK": 2.58, "HSE06": 2.79}, "InGaZn (5 values)": {"r²SCAN": 4.86, "LAK": 4.54, "HSE06": 5.06}, "Zn4 (4 values)": {"r²SCAN": 1.67, "LAK": 1.63, "HSE06": 1.71}}}, "the size of ¹⁷O's C_Q at the most changed O within 4 Å at charge 0, in MHz": {"values": 25, "how_many_of_those_are_of_a_form_that": {"is shallow in r²SCAN, and may ionise in a larger cell": 2, "lies over another that a wider search found at its site": 1, "leaves a lasting rearrangement of the film": 2}, "mean": {"r²SCAN": 2.89, "LAK": 2.73, "HSE06": 2.99}, "standard_deviation": {"r²SCAN": 1.19, "LAK": 1.12, "HSE06": 1.23}, "most": {"r²SCAN": 5.45, "LAK": 5.11, "HSE06": 5.67}, "mean_by_the_atom's_neighbours,_or_for_a_hydroxyl's_H_by_its_O's": {"GaZn3 (5 values)": {"r²SCAN": 2.28, "LAK": 2.2, "HSE06": 2.36}, "In2Zn2 (3 values)": {"r²SCAN": 2.54, "LAK": 2.39, "HSE06": 2.66}, "InGaZn2 (3 values)": {"r²SCAN": 2.73, "LAK": 2.56, "HSE06": 2.84}, "Zn4 (5 values)": {"r²SCAN": 1.94, "LAK": 1.83, "HSE06": 1.99}}}, "the size of ⁶⁷Zn's C_Q at a metal with a share of the trapped electrons at charge 0, in MHz": {"values": 21, "how_many_of_those_are_of_a_form_that": {"lies over another that a wider search found at its site": 2}, "mean": {"r²SCAN": 18.6, "LAK": 19.2, "HSE06": 19.4}, "standard_deviation": {"r²SCAN": 8.8, "LAK": 9.0, "HSE06": 9.0}, "most": {"r²SCAN": 39.0, "LAK": 40.0, "HSE06": 40.2}}, "the size of ⁶⁷Zn's C_Q at the most changed metal within 4 Å at charge +2, in MHz": {"values": 17, "how_many_of_those_are_of_a_form_that": {"leaves a lasting rearrangement of the film": 3, "lies over another that a wider search found at its site": 2}, "mean": {"r²SCAN": 46.2, "LAK": 47.0, "HSE06": 47.0}, "standard_deviation": {"r²SCAN": 10.5, "LAK": 10.6, "HSE06": 10.6}, "least": {"r²SCAN": 19.0, "LAK": 19.5, "HSE06": 19.3}, "most": {"r²SCAN": 55.3, "LAK": 56.3, "HSE06": 56.1}, "mean_by_the_atom's_neighbours,_or_for_a_hydroxyl's_H_by_its_O's": {"3 O (13 values)": {"r²SCAN": 50.6, "LAK": 51.4, "HSE06": 51.4}, "4 O (4 values)": {"r²SCAN": 32.1, "LAK": 32.7, "HSE06": 32.4}}}, "the size of ⁷¹Ga's C_Q at a metal with a share of the trapped electrons at charge 0, in MHz": {"values": 12, "how_many_of_those_are_of_a_form_that": {"leaves a lasting rearrangement of the film": 3}, "mean": {"r²SCAN": 16.6, "LAK": 17.6, "HSE06": 17.4}, "standard_deviation": {"r²SCAN": 7.2, "LAK": 7.5, "HSE06": 7.5}, "least": {"r²SCAN": 7.0}, "most": {"r²SCAN": 33.2, "LAK": 34.8, "HSE06": 34.8}}}